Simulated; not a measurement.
{"formula": "CsAgCl2", "space_group": "Cmcm", "property": "spin–orbit splittings at the band edges", "method": {"name": "r²SCAN with spin–orbit coupling", "program": "dft", "known_error": "In our tests on 11 semiconductors with no atom heavier than tellurium, r²SCAN's split-off energies were typically 5% under the measured ones (in Carrier and Wei, arXiv:cond-mat/0403409), while its gaps are usually too narrow, and its spin splittings have had only one test against measurement (Sakano et al., arXiv:1205.3005)."}, "notes": ["The bands, and so the gap, were made self-consistent with spin–orbit coupling, with no atom moved.", "The crystal has an inversion, which with time reversal keeps every level twofold, so no band's spins are split.", "Coordinates of k are in the reciprocal axes of the conventional cell.", "The remaining notes are on the crystal's structure and ground state.", "r²SCAN+rVV10 puts Cu's and Ag's filled d levels too high, so such a compound's gap is typically 1 to 2 eV too narrow, and can close."], "values": {"r²SCAN_gap_without_the_coupling_eV": 2.87, "r²SCAN_gap_with_the_coupling_eV": 2.85, "valence_top_at": "near k = (0.44, 0.11, 0.5)", "conduction_bottom_at": "Γ", "valence_spin_splitting_meV": 0, "valence_spin_splitting_coefficient_α_eV_Å": 0, "conduction_spin_splitting_meV": 0, "conduction_spin_splitting_coefficient_α_eV_Å": 0}, "measured": ["Measured: optical gap 4.17 eV (powder, UV-vis spectrum).", "Measured: optical gap 4.38 eV (powder, indirect, microcrystals grown with NaCl additive (Na/Ag = 0.5), Tauc plot)."], "structure": {"cell": {"a": 4.348, "b": 19.109, "c": 5.576}, "sites": [["Cs", "4c", 0, 0.0838, 0.25], ["Ag", "4c", 0, 0.3007, 0.25], ["Cl", "4c", 0, 0.4325, 0.25], ["Cl", "4c", 0, 0.724, 0.25]], "relaxed_in": "r²SCAN+rVV10", "starting_structure": "a measured one from the Crystallography Open Database"}, "ground_state": {"method": "r²SCAN+rVV10", "program": "dft", "energy_above_hull_meV_per_atom": 0, "magnetic_order": "none"}, "notes_on_the_results": {"notes": ["Without the coupling, neither edge is a threefold level that lies clear of the other bands, so no split-off energy is given."]}, "run_times": {"this_property": ["r²SCAN single point, 2 runs (8 atoms): 7 s (40 k-points) and 11 s (160 k-points) on 4 vCPUs (AMD EPYC).", "r²SCAN single point with band energies, 4 runs (8 atoms, 40 k-points): from 6 s (bands at 10 k-points) to 14 s (bands at 76 k-points) on 4 vCPUs (AMD EPYC), summing to 37 s.", "r²SCAN+SOC single point with band energies (8 atoms, 40 k-points, with a search for the band edges over many further k-points): 7 s on 16 vCPUs (AMD EPYC).", "Together these used 5.5 vCPU-minutes."]}}